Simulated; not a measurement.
{"formula": "CsAu(SO4)2", "space_group": "P2_1/c", "property": "Mössbauer parameters", "of": {"nucleus": "197Au"}, "method": {"name": "r²SCAN", "program": "dft", "known_error": "Those of linear gold(I) were 11 to 38% too small, and those of square-planar gold(III) up to 1.9 mm/s off, most of all where the measured one is near zero."}, "notes": ["Spin–orbit coupling is left out, which can move the gradients at and beside Au. In our tests it moved some heavy elements' by next to nothing, and Bi's in Bi₂Se₃ by over half.", "The remaining notes are on the crystal's structure and ground state.", "In our tests on compounds of Rh, Ir, Pd, Pt or Au with oxygen or a halogen, the gap in r²SCAN was typically 30 to 50% narrower than HSE06's, which may itself be too wide."], "structure": {"cell": {"a": 10.359, "b": 9.06, "c": 9.063, "beta": 111.15}, "sites": [["Cs", "4e", 0.2447, 0.1411, 0.3898], ["Au", "4e", 0.2892, 0.6451, 0.3672], ["S", "4e", 0.0988, 0.741, 0.5425], ["S", "4e", 0.4737, 0.5295, 0.6966], ["O", "4e", 0.041, 0.2383, 0.5658], ["O", "4e", 0.1185, 0.6404, 0.1715], ["O", "4e", 0.138, 0.597, 0.6096], ["O", "4e", 0.2019, 0.7057, 0.9653], ["O", "4e", 0.3701, 0.5059, 0.2514], ["O", "4e", 0.3884, 0.0971, 0.1327], ["O", "4e", 0.4551, 0.6472, 0.5677], ["O", "4e", 0.4597, 0.5975, 0.8339]], "relaxed_in": "r²SCAN", "starting_structure": "a measured one from the Crystallography Open Database"}, "values": {"sites": {"Au": {"isomer_shift_mm_per_s": null, "quadrupole_splitting_mm_per_s": 0.27, "Vzz_1e21_V_per_m2": 2.32, "asymmetry": 0.71, "Vzz_axis": "at 37° to its shortest bond (to O)"}}}, "ground_state": {"method": "r²SCAN", "program": "dft", "energy_above_hull_meV_per_atom": 0, "magnetic_order": "none"}, "notes_on_the_results": {"notes": ["The parameters are for atoms at rest. Velocities are for the γ ray of 77.3 keV. The splitting has the sign of eQVzz, for the ground level's tabulated quadrupole moment Q of +547 mb (Stone, IAEA, INDC(NDS)-0833, 2021).", "At Au the isomer shift comes out as −0.39 mm/s.", "By Löwdin's projections in the DFT code, Au's d orbitals hold 8.99 electrons, and dxy + dx²−y² − (dxz + dyz)/2 − dz² is +0.07, with z along the axis of Vzz. These counts move charge from anions to cations, so they compare only between sites with like neighbours, and to about 0.03 electron. A positive imbalance makes Vzz more positive, but uneven p orbitals, which aren't counted, often outweigh it.", "The isomer shift is against a source in Pt, from the density at the nucleus by a straight line that is fitted to the measured shifts of 12 sites. It misses those by nearly a fifth of their range, so the shift isn't given as a value."]}, "run_times": {"this_property": ["r²SCAN single point with electric field gradients (48 atoms, 48 k-points): 67 s on 4 vCPUs (Intel Xeon).", "r²SCAN single point (48 atoms, 48 k-points): 43 s on 16 vCPUs (AMD EPYC).", "Together these used 16 vCPU-minutes."]}}